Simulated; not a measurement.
{"guest": "O", "face": "tetragonal MoSi₂(112)", "about": "O on the face and between the atoms under it. That bears on whether it gathers at the face of a growing film of MoSi2, or is buried in it. The face was cut from the crystal with a = 3.22, c = 7.87 Å, with Si outermost. Its outer atoms shift off their symmetric places, in patterns that lie within 0.02 eV a cell of one another.", "coverage": "8 O atoms in the cell, or 9.7 on each nm². One goes under the face while the others stay on their sites.", "method": "Plane-wave PAW DFT in VASP 6.6.1, with its usual datasets at 450 eV. rev-vdW-DF2 made the structures, from the proposals of the learned potential PET-MAD. RPBE, BEEF-vdW and r²SCAN+rVV10 are single points on those, with all lengths scaled to each one's own lattice. The face is an ideal one, in a small cell with no other defect, and energies are electronic unless they say otherwise. The slab is Mo20Si48, 10.3 Å thick with its lowest 20 atoms held, in a cell of 0.83 nm² by 24 Å. Its k-mesh is 3×2 shifted for structures and 4×4 shifted for energies, which are extrapolated from a Gaussian smearing of 0.2 eV, and have a dipole correction. The slab's runs have no spin, and each state was tested for a magnet from one start in rev-vdW-DF2. As the clean slab relaxed, an atom moved by 0.34 Å from the ideal cut. Against rev-vdW-DF2's, lengths are +0.5% in RPBE, +0.0% in BEEF-vdW, -0.5% in r²SCAN+rVV10. A depth is measured from the surface that a ball of radius 4 Å traces as it rolls over the film's nuclei. An atom is on the face where that is negative, shallow down to 2.15 Å, and deep from there to 4.3 Å.", "search": "PET-MAD relaxed 64 layers on the lone atom's sites, and DFT 2 of them. The layer is the lowest whose atoms all stay apart and on the face. It was then lowered by 1 move of a single atom to a better site on the face. The atom that goes under is PET-MAD's most weakly bound, among those whose removal moves no other by over 0.9 Å, if there are any. PET-MAD relaxed 480 starts of that atom, on the face and under it, and found 143 minima that leave the other atoms on their sites. DFT relaxed the lowest few of each zone. A zone's state is the lowest that ended there. Any structure in which whole planes of the film had slid was set aside, even if lower, since these values are for the unfaulted film. PET-MAD then tried 96 bands between near minima, and 48 pushes of the atom. A top is the highest saddle that DFT converged on the lowest route that was found between two states, and was followed down on both sides. A route may begin at any site on the face whose depth is less than −0.8 Å, since moves along the face are taken to be easier. A lower state or route may exist, and a hop this near the face needn't have the bulk's barrier. Last, as a test, each buried state with a film atom over 0.6 Å off its clean site was shaken at random, by about 0.08 Å an atom, and relaxed again. One such shake can miss an unstable state.", "known_errors": ["Our check against measurements, mostly quoted ones, had only lone atoms in pure metals, with no halogen and only two on a lattice site. It added the interstitials' zero-point energies. For the deepest H's energy against the enthalpy of solution in the bulk, in 14 cases (H), rev-vdW-DF2 was off by a mean 0.11 eV (24% of their mean size), and by 21% in the changes between them, which met our mark. The first figure is 42% in RPBE, 52% in BEEF-vdW and 23% in r²SCAN+rVV10. For the face's state against the deepest, beside the enthalpy of segregation, in 15 cases (C, S, Si and H), rev-vdW-DF2 was off by a mean 0.29 eV (23% of their mean size), and by 56% in the changes between them, which missed our mark. The first figure is 25% in RPBE, 25% in BEEF-vdW and 30% in r²SCAN+rVV10. Those on a lattice site were off by 0.70 eV (50%) and 0.75 eV (79%), against measurements that we had marked beforehand as weak.", "For the barriers against measured ones, most of which are of diffusion in the bulk and were set beside the inner hop's, in 15 cases (C, H, N and O), rev-vdW-DF2 was off by a mean 0.24 eV (18% of their mean size), and by 34% in the changes between them, which missed our mark. The first figure is 17% in RPBE, 19% in BEEF-vdW and 19% in r²SCAN+rVV10.", "In random samples, the differences between a case's states and tops moved by a mean 0.01 eV (1% of their mean size) and at most 0.10 eV, in 174 cases, with two more k-points each way in rev-vdW-DF2. Lone atoms' formation energies then moved by a mean 0.01 eV (1% of their mean size) and at most 0.14 eV, in 171 cases. The Bader charges' grid wasn't tested.", "Our DFT code, a second code with its own datasets, differed on the energies between states and tops by a mean 0.02 eV (1% of their mean size) and at most 0.14 eV, in 122 cases, and in r²SCAN+rVV10 by a mean 0.02 eV (1% of their mean size) and at most 0.15 eV, in 122 cases. It didn't repeat the formation energies.", "On lattice sites, a larger slab moved those differences in rev-vdW-DF2 by a mean 0.11 eV (13% of their mean size) and at most 0.53 eV, in 18 cases, and the formation energies by a mean 0.09 eV (5% of their mean size) and at most 0.59 eV, in 20 cases.", "Between the atoms, a larger slab moved those differences in rev-vdW-DF2 by a mean 0.08 eV (4% of their mean size) and at most 0.37 eV, in 9 cases, and the formation energies by a mean 0.05 eV (4% of their mean size) and at most 0.20 eV, in 9 cases.", "With three times the starts, on the same potential, 1 of 119 states and 1 of 15 tops were new or over 0.05 eV lower."], "states": {"on the face": {"mean_formation_energy_eV": {"from": "H2O less H2, in the gas", "rev-vdW-DF2": -1.25, "RPBE": -0.84, "BEEF-vdW": -1.14, "r²SCAN+rVV10": -1.35, "range": "0.51 eV, 45% of their mean size", "signs": "agree"}, "in_rev-vdW-DF2": {"depth_Å": -1.29, "height_over_the_clean_face's_outermost_atoms_Å": 1.04, "nearest_neighbours_Å": {"Si": [1.68, 1.69]}, "nearest_other_guest_Å": 2.57, "bader_charge_e": -1.58, "largest_move_of_a_film_atom_Å": 1.44, "strain_energy_of_the_film_without_its_guests_on_the_structures_mesh_eV": 5.66, "wavenumbers_cm-1": "253 592 656", "it_and_its_neighbours_Å": "O 0.00 0.00 1.04; Si 1.35 -0.40 0.14; Si -0.66 1.18 0.03; O 4.54 0.45 1.53; O 2.50 -3.65 0.51; O 0.32 4.38 1.35; O 2.39 0.91 0.27; O -2.10 -3.72 0.47; O -2.26 1.10 0.51; O 2.98 2.98 1.55"}}, "shallow": {"in_rev-vdW-DF2": {"depth_Å": 0.39, "height_over_the_clean_face's_outermost_atoms_Å": -0.08, "nearest_neighbours_Å": {"Si": [1.67, 1.86], "Mo": [2.17]}, "nearest_other_guest_Å": 2.55, "bader_charge_e": -1.56, "largest_move_of_a_film_atom_Å": 1.71, "strain_energy_of_the_film_without_its_guests_on_the_structures_mesh_eV": 5.46, "wavenumbers_cm-1": "326 400 706", "it_and_its_neighbours_Å": "O 0.00 0.00 -0.08; Si -0.75 -0.97 1.05; Si -0.63 0.36 -1.80; Mo 1.75 -0.58 -1.21; O 0.38 -2.07 1.48; O 2.88 2.96 0.44; O -4.00 1.73 1.27; O -1.92 -1.90 0.38; O -1.68 2.55 0.52; O 2.77 -1.73 0.57; O -1.63 0.17 1.88"}}, "deep": {"in_rev-vdW-DF2": {"depth_Å": 2.6, "height_over_the_clean_face's_outermost_atoms_Å": -2.97, "nearest_neighbours_Å": {"Si": [1.69], "Mo": [2.08, 2.09]}, "nearest_other_guest_Å": 3.88, "bader_charge_e": -1.41, "largest_move_of_a_film_atom_Å": 1.45, "strain_energy_of_the_film_without_its_guests_on_the_structures_mesh_eV": 6.8, "wavenumbers_cm-1": "362 459 683"}}}, "barriers": {"rates": "By transition-state theory for one atom, at kT/h over the highest in free energy of the top and the two states, with no tunnelling or count of equivalent paths. Only that atom vibrates, harmonically and as in rev-vdW-DF2, with modes under 50 cm⁻¹ raised to that. At a top it has the two modes across its own motion.", "°C": [200, 300, 400], "from the face to the shallow state": {"route": "PET-MAD's route has 1 saddle. DFT tried the tops of 3 routes.", "inward": {"rev-vdW-DF2_zero_point_change_to_the_top_eV": -0.03, "rev-vdW-DF2_prefactor_at_300_°C_per_s": "7.2e+12"}, "outward": {"barrier_eV": {"rev-vdW-DF2": 0.38, "RPBE": 0.3, "BEEF-vdW": 0.34, "r²SCAN+rVV10": 0.42, "range": "0.12 eV, 33% of their mean size"}, "rev-vdW-DF2_zero_point_change_to_the_top_eV": -0.02, "rev-vdW-DF2_prefactor_at_300_°C_per_s": "7.2e+12", "log10_rate_constant_per_s": {"rev-vdW-DF2": [9.0, 9.7, 10.2], "RPBE": [9.9, 10.4, 10.8], "BEEF-vdW": [9.5, 10.1, 10.5], "r²SCAN+rVV10": [8.5, 9.3, 9.9], "range": [1.4, 1.1, 0.9]}}, "top_in_rev-vdW-DF2": {"depth_Å": -0.32, "height_over_the_clean_face's_outermost_atoms_Å": 0.56, "nearest_neighbours_Å": {"Si": [1.64, 1.93], "Mo": [2.2]}, "nearest_other_guest_Å": 2.54, "bader_charge_e": -1.51, "largest_move_of_a_film_atom_Å": 1.82, "strain_energy_of_the_film_without_its_guests_on_the_structures_mesh_eV": 5.39, "wavenumbers_cm-1": "347 729"}, "minima_on_its_two_sides_in_rev-vdW-DF2": {"outer": {"is": "on the face", "depth_Å": -1.11, "eV_against_the_top_on_the_structures_mesh": -0.31}, "inner": {"is": "shallow", "depth_Å": 0.39, "eV_against_the_top_on_the_structures_mesh": -0.37}}}, "from the shallow state to the deep state": {"route": "PET-MAD's route has 10 saddles, of which DFT tried the highest 3. DFT tried the tops of 3 routes.", "inward": {"no_single_barrier_or_rate": "In rev-vdW-DF2 on the structures' mesh, the route passes a minimum 1.12 eV under this state, at a depth of 0.2 Å, from which it has to climb 4.26 eV. That minimum would hold the atom, and the top's height wouldn't give the time that this way takes.", "top_over_this_state_eV": {"rev-vdW-DF2": 3.17, "RPBE": 3.19, "BEEF-vdW": 3.31, "r²SCAN+rVV10": 3.4, "range": "0.23 eV, 7% of their mean size"}}, "outward": {"no_single_barrier_or_rate": "In rev-vdW-DF2 on the structures' mesh, the route passes a minimum 3.70 eV under this state, at a depth of 0.2 Å, from which it has to climb 1.12 eV. That minimum would hold the atom, and the top's height wouldn't give the time that this way takes.", "top_over_this_state_eV": {"rev-vdW-DF2": 0.62, "RPBE": 0.52, "BEEF-vdW": 0.55, "r²SCAN+rVV10": 0.45, "range": "0.17 eV, 32% of their mean size"}}, "top_in_rev-vdW-DF2": {"depth_Å": 1.38, "height_over_the_clean_face's_outermost_atoms_Å": -2.05, "nearest_neighbours_Å": {"Si": [1.68, 1.87], "Mo": [2.08]}, "nearest_other_guest_Å": 3.11, "bader_charge_e": -1.57, "largest_move_of_a_film_atom_Å": 1.37, "strain_energy_of_the_film_without_its_guests_on_the_structures_mesh_eV": 6.31, "wavenumbers_cm-1": "349 676", "it_and_its_neighbours_Å": "O 0.00 0.00 -2.05; Si 0.62 -0.94 -0.81; Si -1.82 0.36 -2.28; Mo 0.60 1.67 -3.14; O -2.96 0.96 1.53; O 4.01 -3.15 0.54; O -2.73 -4.28 1.40; O 3.88 1.37 0.34; O -0.57 -3.29 0.54; O -0.63 1.56 0.56; O -0.02 -5.65 1.61"}, "minima_on_its_two_sides_in_rev-vdW-DF2": {"outer": {"is": "shallow", "depth_Å": 0.65, "eV_against_the_top_on_the_structures_mesh": -1.62}, "inner": {"is": "shallow", "depth_Å": 1.77, "eV_against_the_top_on_the_structures_mesh": -0.63}}}}, "doubts": ["Some of these results are doubtful; see the notes after them."], "notes_on_the_results": {"doubts": ["The layer has rebuilt the face, with one of the film's atoms 1.4 Å off its clean site. The film's sites are counted from that form, and other such forms may be lower.", "The state on the face isn't the lowest that was found. A structure with a further guest on another site lies 0.16 eV lower, in rev-vdW-DF2 on the structures' mesh, and such structures weren't sought for themselves.", "The shallow state has a whole plane of the film shifted sideways by 0.3 Å, so its energy may depend on the slab's size.", "The shallow state isn't the lowest that was found. A structure with one of the film's atoms moved by over 1.5 Å lies 1.12 eV lower, in rev-vdW-DF2 on the structures' mesh, and such structures weren't sought for themselves.", "The top before the deep state has a minimum on its inner side that lies 0.08 eV under that side's state, so the barrier from there is that much higher."]}, "run_times": ["rev-vdW-DF2 single points on a crystal at several volumes in VASP (3 atoms): 444 s on 16 vCPUs (AMD EPYC).", "RPBE single points on a crystal at several volumes in VASP (3 atoms): 72 s on 16 vCPUs (AMD EPYC).", "BEEF-vdW single points on a crystal at several volumes in VASP (3 atoms): 454 s on 16 vCPUs (AMD EPYC).", "r²SCAN+rVV10 single points on a crystal at several volumes in VASP (3 atoms): 568 s on 16 vCPUs (AMD EPYC).", "a search with the learned potential PET-MAD, 11 runs (68 to 76 atoms): 22 to 8,361 s each on 16 vCPUs (AMD EPYC, Intel Xeon).", "rev-vdW-DF2 relaxation of a slab in VASP, with the learned potential PET-MAD choosing the steps, 20 runs (68 to 76 atoms): 337 to 11,521 s each on 16 vCPUs (AMD EPYC, Intel Xeon).", "rev-vdW-DF2 single point on a slab in VASP, with Bader's charges by critic2, 7 runs (68 to 76 atoms): 533 to 771 s each on 16 vCPUs (AMD EPYC, Intel Xeon).", "RPBE, BEEF-vdW and r²SCAN+rVV10 single points on a slab in VASP, 6 runs (68 to 76 atoms): 2,379 to 4,032 s each on 16 vCPUs (AMD EPYC, Intel Xeon).", "rev-vdW-DF2 test for spin in VASP (68 atoms): 1,069 s on 16 vCPUs (AMD EPYC).", "rev-vdW-DF2 test for spin, force constants of a guest, and single point without it in VASP, 5 runs (76 atoms): 1,611 to 2,251 s each on 16 vCPUs (AMD EPYC, Intel Xeon).", "rev-vdW-DF2 search for a saddle in VASP, with the learned potential PET-MAD choosing the steps, 14 runs (76 atoms): 1,144 to 2,519 s each on 16 vCPUs (AMD EPYC, Intel Xeon).", "rev-vdW-DF2 relaxations from a saddle's two sides in VASP, with the learned potential PET-MAD choosing the steps, 4 runs (76 atoms): 2,352 to 3,108 s each on 16 vCPUs (AMD EPYC).", "rev-vdW-DF2 band between two minima in VASP, with the learned potential PET-MAD choosing the steps, 2 runs (76 atoms): 7,973 to 9,626 s each on 32 vCPUs (AMD EPYC, Intel Xeon).", "rev-vdW-DF2 relaxation of a molecule, and its single points in four functionals, in VASP, 2 runs (2 to 3 atoms): 132 to 209 s each on 16 vCPUs (AMD EPYC)."]}